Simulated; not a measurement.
{"material": "amorphous SiO₂/largely crystalline HfO₂ with an oxide layer of Al", "family": "dipole layers between amorphous silica and largely crystalline hafnia", "design": {"dopant": "Al", "codopant": null, "share": 50}, "added_cations_1e14_per_cm2": {"Al": 7.26}, "method": "Learned potentials made this structure. NEP89 quenched the two films, and PET-MAD relaxed them, and then, with every mass set to 25 u, melted the middle of the stack at 5000 K, held it at 3200 K for 4.5 ps, cooled it to 1400 K in 9 ps and then to 100 K, and relaxed it. r²SCAN at 500 eV (PAW, Γ point, dipole correction) then relaxed it for up to 12 steps, towards 0.12 eV/Å. Atoms tagged 0 stayed where the potentials put them, and those tagged 2 moved as one body. The undoped stacks' and crystalline oxides' values were calculated beforehand in the DFT code, with the same PAW files. A threshold shift is the vacuum step of a blank, which is the same stack with a layer of HfO₂, less this stack's.", "check_against_measurements": "This method missed its check: for six elements, differences between mean shifts were 0.32 V off, where 0.25 was allowed and predicting no change gives 0.44. That supports a large change's direction, and not its size. The other quantities are unchecked. Measured with Al alone, in other stacks: +40 mV for each 10¹⁴/cm² (Suarez-Segovia et al., IEEE Electron Device Letters), and +0.12 V for 0.56 nm of its oxide (Zheng et al., IEEE Transactions on Electron Devices, 2022).", "limits": "There is no silicon channel, gate metal or fixed charge, and the layer was put at the interface by hand. The potentials have no explicit long-range electrostatics. PET-MAD's energies favour large dipoles more than r²SCAN's do, so it probably exaggerates differences between layers. The slab's free faces can set its gap. The melt's height is fixed by an assumed volume for each oxide, which the added thickness mostly repeats.", "note": "This is one small glass. Its step scatters from glass to glass by 0.6 to 1.2 V, depending on the layer, so only the mean of many is a prediction. A state's shares are as the DFT code divides it among the atoms, and another division would give other shares.", "zero_of_the_shifts": "The blank only adds HfO₂ to HfO₂, which should shift nothing, yet its vacuum step lies 0.26 ± 0.05 V from that of the stack with no layer, for an unknown cause. So the zero of these shifts is unsure by about that much, and those from the blank were mostly more negative than the measured ones.", "threshold_shift_of_all_cells_V": {"mean": 0.183, "standard_error": 0.08, "cells": 128, "mean_from_the_stack_with_no_layer": 0.448}, "r2SCAN": {"vacuum_step_hafnia_less_silica_eV": -1.163, "slab_gap_eV": 4.334, "highest_filled_state_shares": {"Si": 0.0, "O": 0.96, "Hf": 0.04, "Al": 0.0}, "lowest_empty_state_shares": {"Si": 0.02, "O": 0.46, "Hf": 0.49, "Al": 0.04}, "threshold_shift_V": -0.689, "largest_force_left_eV_per_angstrom": 0.11, "dopants": {"Al": {"effective_coordination_number": 4.23, "oxygen_bond_angstrom": 1.796, "share_of_its_oxygens_on_Si": 0.39, "share_of_its_oxygens_on_Hf": 0.57}}, "Si_O_Si_bridges": 40, "oxygens_on_one_Si": 16, "O_O_bonds": 0}, "structure_from_the_learned_potentials": {"cell_angstrom": [10.5, 10.5, 28.0], "elements": "Si Si Si O O O O O Si O O O O O O O O O Si O Si O O O Si O O O O O Si O Si O O Si Si O Si Si Si O O O Si O O O Si O O Si O Si Si O O O O O O O O Si O O O Si Si O Si Si Hf O O Hf Hf O Hf O O O O O O Hf O Hf O Hf Hf O O Hf Hf O O O O Hf O O Hf O O O O Hf Hf Hf O Hf O O O O O Hf O O O O O Hf O Hf Hf O Hf O O O Hf O Hf O O O O O Hf O O O Al O Al O Al O O O O O O Al Al Al O Al O O O Al", "tags": "10100011001001011011010010101011010110001111011001101101000110010101100012212221222112122222121212221112112111221111212111212122111122222121112111111111111111111111", "positions_angstrom": [[4.645, 6.211, 15.446], [5.356, 6.507, 5.649], [5.42, 1.849, 8.944], [4.18, 5.397, 5.488], [1.628, 4.806, 5.416], [1.114, 8.47, 7.583], [4.426, 2.898, 9.741], [3.688, 1.814, 11.96], [8.049, 5.33, 5.86], [6.78, 2.412, 8.313], [7.536, 9.026, 13.802], [6.089, 2.103, 5.797], [2.906, 4.525, 7.712], [9.789, 9.644, 12.507], [0.042, 10.028, 5.784], [8.455, 3.052, 11.007], [5.803, 6.638, 11.651], [6.75, 5.894, 5.055], [3.189, 5.547, 8.944], [3.424, 7.624, 11.15], [1.043, 8.726, 5.99], [5.432, 8.197, 9.573], [2.514, 9.02, 5.431], [9.442, 9.755, 8.117], [0.66, 1.702, 9.311], [4.476, 9.098, 7.335], [1.68, 0.078, 12.132], [7.927, 3.803, 6.369], [9.698, 8.273, 14.907], [8.487, 1.21, 6.566], [9.651, 3.984, 10.511], [2.234, 1.357, 9.645], [0.017, 8.71, 8.74], [10.201, 4.669, 11.905], [3.513, 2.834, 5.775], [9.076, 9.434, 13.971], [9.924, 4.278, 13.471], [0.571, 7.324, 5.33], [4.574, 1.642, 6.148], [4.758, 7.742, 8.169], [3.647, 1.576, 10.348], [10.303, 0.856, 10.411], [5.013, 0.658, 10.044], [4.774, 7.75, 14.965], [0.358, 5.767, 5.769], [0.341, 3.234, 9.688], [0.679, 9.046, 10.186], [5.62, 6.753, 7.231], [9.351, 6.058, 8.295], [2.036, 5.634, 10.107], [8.999, 5.006, 9.445], [4.083, 9.208, 5.754], [4.648, 5.336, 9.712], [2.546, 6.309, 11.526], [9.804, 0.37, 6.988], [9.64, 7.414, 9.072], [4.896, 7.964, 5.03], [0.142, 5.61, 7.39], [4.504, 1.344, 7.753], [5.225, 9.199, 12.184], [5.894, 3.978, 11.919], [0.369, 1.413, 7.693], [4.37, 0.25, 5.33], [5.049, 5.245, 11.297], [9.456, 5.36, 5.034], [1.551, 6.688, 12.684], [3.315, 7.041, 8.335], [0.334, 10.126, 11.36], [5.006, 8.002, 11.136], [8.207, 6.273, 7.181], [3.06, 4.377, 6.089], [7.349, 2.369, 6.777], [5.656, 9.346, 14.12], [9.85, 5.168, 22.914], [6.353, 7.975, 22.97], [0.953, 5.061, 18.835], [1.103, 9.126, 22.539], [9.852, 10.418, 22.915], [8.1, 3.875, 22.543], [1.25, 0.103, 14.9], [1.102, 7.656, 21.148], [1.1, 5.132, 20.956], [2.85, 5.168, 22.91], [0.688, 6.018, 17.164], [6.817, 2.836, 15.791], [2.852, 1.292, 21.44], [0.586, 9.321, 17.296], [8.104, 9.125, 22.543], [6.348, 2.725, 22.971], [6.351, 1.289, 21.445], [1.101, 3.876, 22.538], [8.099, 2.404, 21.157], [6.456, 1.005, 19.384], [2.852, 6.542, 21.44], [8.494, 2.36, 18.398], [4.61, 10.381, 20.958], [9.857, 6.32, 19.386], [2.852, 7.978, 22.965], [4.607, 5.132, 20.958], [4.602, 3.876, 22.54], [4.399, 2.483, 14.228], [7.125, 3.736, 18.56], [2.387, 9.321, 16.046], [8.102, 7.655, 21.154], [8.183, 5.553, 16.647], [8.236, 4.374, 13.752], [8.101, 5.129, 20.96], [0.178, 1.761, 15.379], [10.069, 7.605, 16.731], [4.347, 5.367, 18.804], [4.604, 7.656, 21.152], [9.849, 1.29, 21.443], [2.999, 9.527, 17.967], [5.818, 5.254, 14.929], [7.923, 0.519, 17.377], [6.26, 6.219, 19.3], [8.101, 10.38, 20.96], [2.622, 0.948, 13.601], [6.351, 5.166, 22.917], [5.986, 9.005, 18.589], [3.959, 3.335, 16.5], [2.795, 6.388, 19.346], [1.1, 10.381, 20.956], [7.757, 9.727, 18.858], [9.855, 7.978, 22.966], [4.694, 10.431, 18.843], [4.605, 9.126, 22.541], [1.099, 2.405, 21.149], [1.181, 0.168, 18.708], [1.474, 1.603, 17.243], [9.83, 0.904, 19.278], [9.182, 2.42, 16.473], [6.353, 6.54, 21.444], [4.602, 2.406, 21.151], [9.851, 6.541, 21.442], [6.352, 10.416, 22.919], [2.853, 10.418, 22.909], [1.732, 7.646, 15.441], [2.85, 2.728, 22.964], [4.482, 1.222, 17.325], [8.052, 5.498, 18.674], [2.792, 3.905, 18.681], [9.852, 2.728, 22.968], [8.633, 8.172, 17.973], [5.198, 2.472, 12.668], [1.939, 2.636, 14.6], [7.741, 1.208, 15.73], [6.132, 0.482, 15.294], [7.568, 3.243, 12.438], [4.454, 6.17, 17.031], [3.203, 5.465, 14.794], [10.077, 2.684, 13.705], [2.878, 1.21, 19.336], [3.62, 5.156, 12.084], [0.276, 5.152, 14.498], [1.599, 6.289, 14.36], [7.344, 4.554, 15.44], [5.218, 2.015, 15.884], [3.712, 10.171, 14.626], [3.278, 3.704, 14.969], [9.073, 0.402, 14.798], [9.854, 3.792, 18.766], [6.745, 1.816, 12.917], [3.079, 2.367, 17.804]]}, "structure_after_r2SCAN": {"cell_angstrom": [10.5, 10.5, 28.0], "elements": "Si Si Si O O O O O Si O O O O O O O O O Si O Si O O O Si O O O O O Si O Si O O Si Si O Si Si Si O O O Si O O O Si O O Si O Si Si O O O O O O O O Si O O O Si Si O Si Si Hf O O Hf Hf O Hf O O O O O O Hf O Hf O Hf Hf O O Hf Hf O O O O Hf O O Hf O O O O Hf Hf Hf O Hf O O O O O Hf O O O O O Hf O Hf Hf O Hf O O O Hf O Hf O O O O O Hf O O O Al O Al O Al O O O O O O Al Al Al O Al O O O Al", "tags": "10100011001001011011010010101011010110001111011001101101000110010101100012212221222112122222121212221112112111221111212111212122111122222121112111111111111111111111", "positions_angstrom": [[4.54, 6.085, 15.367], [5.356, 6.507, 5.649], [5.411, 1.86, 8.945], [4.18, 5.397, 5.488], [1.628, 4.806, 5.416], [1.114, 8.47, 7.583], [4.391, 2.902, 9.723], [3.622, 1.788, 11.952], [8.049, 5.33, 5.86], [6.78, 2.412, 8.313], [7.424, 8.915, 13.723], [6.089, 2.103, 5.797], [2.906, 4.525, 7.712], [9.692, 9.579, 12.429], [0.042, 10.028, 5.784], [8.38, 3.009, 10.934], [5.746, 6.627, 11.67], [6.75, 5.894, 5.055], [3.18, 5.547, 8.938], [3.37, 7.6, 11.146], [1.043, 8.726, 5.99], [5.412, 8.182, 9.582], [2.514, 9.02, 5.431], [9.442, 9.755, 8.117], [0.644, 1.69, 9.309], [4.476, 9.098, 7.335], [1.604, 0.055, 12.113], [7.927, 3.803, 6.369], [9.594, 8.166, 14.803], [8.487, 1.21, 6.566], [9.588, 3.946, 10.476], [2.216, 1.35, 9.638], [0.017, 8.71, 8.74], [10.114, 4.616, 11.877], [3.513, 2.834, 5.775], [8.965, 9.334, 13.88], [9.825, 4.193, 13.426], [0.571, 7.324, 5.33], [4.574, 1.642, 6.148], [4.758, 7.742, 8.169], [3.629, 1.572, 10.341], [10.263, 0.835, 10.384], [5.011, 0.672, 10.043], [4.7, 7.603, 14.85], [0.358, 5.767, 5.769], [0.304, 3.216, 9.679], [0.684, 9.035, 10.174], [5.62, 6.753, 7.231], [9.351, 6.058, 8.295], [2.008, 5.618, 10.077], [8.97, 4.994, 9.422], [4.083, 9.208, 5.754], [4.63, 5.335, 9.715], [2.493, 6.28, 11.505], [9.804, 0.37, 6.988], [9.642, 7.411, 9.07], [4.896, 7.964, 5.03], [0.142, 5.61, 7.39], [4.504, 1.344, 7.753], [5.136, 9.206, 12.148], [5.824, 3.941, 11.912], [0.369, 1.413, 7.693], [4.37, 0.25, 5.33], [5.005, 5.229, 11.304], [9.456, 5.36, 5.034], [1.471, 6.622, 12.648], [3.315, 7.041, 8.335], [0.272, 10.099, 11.334], [4.951, 7.982, 11.129], [8.207, 6.273, 7.181], [3.06, 4.377, 6.089], [7.349, 2.369, 6.777], [5.548, 9.235, 14.08], [9.644, 4.969, 22.805], [6.147, 7.776, 22.861], [0.755, 4.889, 18.732], [0.897, 8.927, 22.43], [9.646, 10.219, 22.806], [7.895, 3.676, 22.434], [1.126, 0.011, 14.815], [0.896, 7.457, 21.039], [0.894, 4.933, 20.847], [2.644, 4.969, 22.801], [0.534, 5.86, 17.069], [6.692, 2.717, 15.731], [2.646, 1.093, 21.331], [0.409, 9.178, 17.195], [7.898, 8.926, 22.434], [6.143, 2.526, 22.862], [6.145, 1.09, 21.336], [0.895, 3.677, 22.429], [7.893, 2.206, 21.048], [6.256, 0.843, 19.266], [2.646, 6.343, 21.331], [8.283, 2.202, 18.313], [4.404, 10.182, 20.848], [9.666, 6.159, 19.273], [2.647, 7.779, 22.856], [4.401, 4.933, 20.849], [4.396, 3.677, 22.432], [4.292, 2.377, 14.236], [6.913, 3.579, 18.432], [2.224, 9.213, 15.968], [7.896, 7.456, 21.045], [8.041, 5.433, 16.556], [8.142, 4.27, 13.697], [7.895, 4.93, 20.851], [0.045, 1.65, 15.308], [9.905, 7.442, 16.626], [4.155, 5.171, 18.682], [4.398, 7.457, 21.043], [9.643, 1.091, 21.334], [2.819, 9.354, 17.888], [5.682, 5.093, 14.841], [7.754, 0.372, 17.266], [6.063, 6.037, 19.204], [7.895, 10.181, 20.852], [2.543, 0.878, 13.589], [6.145, 4.967, 22.808], [5.818, 8.849, 18.45], [3.876, 3.238, 16.525], [2.61, 6.195, 19.232], [0.894, 10.182, 20.847], [7.586, 9.57, 18.735], [9.649, 7.778, 22.857], [4.507, 10.241, 18.74], [4.399, 8.927, 22.432], [0.893, 2.206, 21.04], [0.978, -0.002, 18.617], [1.297, 1.443, 17.164], [9.621, 0.725, 19.176], [9.033, 2.274, 16.392], [6.147, 6.34, 21.335], [4.396, 2.208, 21.042], [9.645, 6.342, 21.333], [6.146, 10.217, 22.81], [2.647, 10.22, 22.8], [1.614, 7.524, 15.386], [2.644, 2.529, 22.855], [4.271, 1.035, 17.208], [7.855, 5.334, 18.582], [2.568, 3.72, 18.602], [9.646, 2.528, 22.859], [8.471, 8.031, 17.856], [5.114, 2.441, 12.686], [1.837, 2.549, 14.621], [7.627, 1.098, 15.631], [6.012, 0.376, 15.224], [7.488, 3.168, 12.363], [4.347, 6.053, 16.951], [3.088, 5.345, 14.757], [10.006, 2.598, 13.624], [2.689, 1.034, 19.237], [3.568, 5.136, 12.068], [0.157, 5.073, 14.458], [1.498, 6.174, 14.309], [7.217, 4.423, 15.358], [5.105, 1.89, 15.865], [3.585, 10.034, 14.576], [3.182, 3.598, 14.988], [8.956, 0.293, 14.706], [9.644, 3.627, 18.669], [6.659, 1.766, 12.882], [2.893, 2.191, 17.737]]}, "run_times": ["melt and quench of 2 cells with the learned potential PET-MAD, 64 runs (164 atoms): 2,243 to 5,578 s each on 4 vCPUs (AMD EPYC, Intel Xeon).", "r²SCAN relaxation, 128 runs (164 atoms): 92 to 671 s each on 16 vCPUs (AMD EPYC, Intel Xeon).", "HSE06 single point, 4 runs (164 atoms): 344 to 856 s each on 16 vCPUs (AMD EPYC, Intel Xeon)."]}